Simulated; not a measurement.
{"material": "amorphous B₀.₉Al₀.₁O₁.₅ on monolayer WS₂", "family": "amorphous insulators on monolayer channels", "design": {"channel": "WS2", "host": "B", "guest": "Al", "share": 0.1, "nitrogen": 0}, "what": "one periodic stack of amorphous B₀.₉Al₀.₁O₁.₅ and monolayer WS₂, with two interfaces", "formula": "Al6W12B52H8O91S24", "method": "A stack is periodic, with one perfect trigonal prismatic sheet of 12 formula units between the two faces of a film of the insulator. The film was melted and quenched alone by the learned potential PET-MAD, with every mass set to 25 u, and four hydrogens on each face, which extra anions balance (two H₂O in an oxide). Restraints kept it within 21 Å, the anions apart, and each hydrogen on an anion near its face. That potential, with D3's dispersion, laid the sheet on the film and set the stack's height. Then r²SCAN+rVV10 relaxed its atoms for up to about eight steps at Γ, and r²SCAN at one other k-point lined up the sheet and the film's middle by the potentials at their atoms. The insulator's edges are medians over 6 cells of the glass alone, which PET-MAD quenched and r²SCAN relaxed. They are from PBE0 with 1/ε∞ of exact exchange, in one snapshot of PET-MAD's zero-point and 300 K vibrations. The sheet is cut from the 2H crystal, as r²SCAN+rVV10 relaxes that. Its edges are the free sheet's in HSE06, each moved as spin–orbit coupling moves r²SCAN's. The code is our DFT code, but for the crystal, the spin–orbit shifts and the glass's ε∞, which are VASP's.", "check_against_measurements": {"summary": "This method failed its check, against 20 barriers for holes by photoemission on MoS₂ and WS₂ of one or more layers. A change of insulator was 1.31 eV off (root mean square), where 0.5 was allowed and predicting no change gives 1.28. The values were 1.0 eV off, and the worst, one each of TiO₂ and ZnO, 2.5 eV. Three changes of channel on silica were 0.95 eV off, against 0.57. Six conduction edges by internal photoemission were from 0.4 eV too low to 1.4 eV too high. These figures are from before hydrogen was tethered to the anions in the melt. The channel's gap, which the barrier for electrons subtracts, is unchecked, as are the density, the permittivity and the bonds.", "properties": {}}, "caveats": ["The barriers rest on the dipoles of the film's faces, which the potential and the assumed amount of hydrogen set, and the standard errors leave that out. The potential feels no long-range field, and nothing keeps a film unpolarised. So a stack's barriers are for the film's middle, between faces whose own can differ by 2 eV. An insulator that is grown on a sheet may meet it quite differently, and its screening of the sheet's gap isn't included.", "A stack has a gap if r²SCAN gives it over 0.3 eV at its one k-point. The others are averaged in, and the mean is unsound if they are the majority.", "By our own rule, a cell is partly crystallised if its cations' strongest Bragg peak is over half a perfect crystal's. Glassy ones have 0.15 to 0.4 of it, and some lie between.", "The hybrid's gaps of these glasses can miss those of real films by about 2 eV either way. Silica's is 9.9 eV against a measured 8.9 (Afanas'ev and Stesmans, 2000).", "The quick quench leaves defects in some films, such as molecules of water, or silicon with under four anions."], "this_stack": {"electron_barrier_ev": 3.821, "hole_barrier_ev": 4.117, "r2scan_gap_at_one_k_point_ev": 2.476}, "mean_of_all_stacks": {"electron_barrier_ev": 3.045, "hole_barrier_ev": 4.897, "percent_with_a_gap": 100.0}, "partly_crystallised": false, "strongest_bragg_peak_of_the_cations": 0.159, "closest_pair_across_without_hydrogen": {"atoms": "S–O", "angstrom": 2.99}, "hydrogens_on_no_anion": 0, "oxygens_with_two_or_more_hydrogens": 0, "quench_ps": 14.7, "structure_from_learned_potential": {"lattice_angstrom": [[10.97, 0.0, 0.0], [-5.485, 9.5, 0.0], [0.0, 0.0, 28.395]], "sites_fractional": [["W", 0.1602, 0.6641, 0.0594], ["S", 0.8265, 0.3304, 0.0048], ["S", 0.8272, 0.3317, 0.1149], ["W", 0.3274, 0.9979, 0.0589], ["S", 0.9932, 0.6632, 0.0041], ["S", 0.9935, 0.665, 0.1143], ["W", 0.1601, 0.1648, 0.0591], ["S", 0.8258, 0.831, 0.0045], ["S", 0.8279, 0.8319, 0.1144], ["W", 0.3267, 0.4978, 0.0599], ["S", 0.9927, 0.1643, 0.0044], ["S", 0.994, 0.1641, 0.1145], ["W", 0.4933, 0.8311, 0.0602], ["S", 0.1602, 0.4975, 0.0045], ["S", 0.16, 0.4979, 0.1149], ["W", 0.4933, 0.3314, 0.0599], ["S", 0.1611, 0.9984, 0.0037], ["S", 0.1595, 0.9967, 0.1128], ["W", 0.66, 0.6648, 0.0599], ["S", 0.3274, 0.3317, 0.0045], ["S", 0.3256, 0.3301, 0.1147], ["W", 0.8264, 0.9979, 0.0597], ["S", 0.4936, 0.6649, 0.005], ["S", 0.4937, 0.6646, 0.1152], ["W", 0.6603, 0.1648, 0.06], ["S", 0.3276, 0.8312, 0.0044], ["S", 0.3259, 0.8313, 0.1145], ["W", 0.8272, 0.4975, 0.0595], ["S", 0.4946, 0.1658, 0.0049], ["S", 0.4931, 0.1648, 0.1145], ["W", 0.9933, 0.8304, 0.0587], ["S", 0.6598, 0.4979, 0.0051], ["S", 0.6611, 0.4985, 0.1148], ["W", 0.9937, 0.3312, 0.0598], ["S", 0.6586, 0.9978, 0.0053], ["S", 0.6607, 0.9986, 0.1151], ["Al", 0.5412, 0.554, 0.4286], ["O", 0.6494, 0.3933, 0.2311], ["O", 0.7956, 0.2909, 0.2356], ["O", 0.4529, 0.5653, 0.6743], ["B", 0.158, 0.3965, 0.2575], ["O", 0.8657, 0.0937, 0.788], ["O", 0.6438, 0.2698, 0.2999], ["O", 0.204, 0.0422, 0.7593], ["O", 0.2482, 0.5888, 0.8671], ["O", 0.0051, 0.4027, 0.5231], ["B", 0.7706, 0.7414, 0.6467], ["B", 0.4247, 0.8582, 0.5502], ["B", 0.5505, 0.9085, 0.7239], ["O", 0.1702, 0.3396, 0.4915], ["O", 0.819, 0.8426, 0.5394], ["B", 0.6756, 0.3788, 0.896], ["O", 0.8025, 0.4857, 0.9114], ["O", 0.484, 0.4718, 0.3735], ["O", 0.008, 0.2046, 0.551], ["B", 0.9708, 0.1303, 0.365], ["O", 0.4617, 0.8271, 0.241], ["O", 0.5882, 0.6412, 0.5325], ["O", 0.4579, 0.1819, 0.7046], ["B", 0.2194, 0.1799, 0.3768], ["O", 0.9152, 0.8258, 0.4671], ["B", 0.9905, 0.8066, 0.2944], ["O", 0.2971, 0.1679, 0.4102], ["Al", 0.8601, 0.6998, 0.4251], ["O", 0.6711, 0.898, 0.2831], ["O", 0.951, 0.0924, 0.319], ["B", 0.6279, 0.1431, 0.3163], ["O", 0.4606, 0.7909, 0.8919], ["O", 0.1766, 0.0816, 0.2091], ["O", 0.0254, 0.7265, 0.3198], ["O", 0.7757, 0.7366, 0.3787], ["O", 0.1499, 0.997, 0.6635], ["O", 0.6257, 0.9418, 0.406], ["O", 0.838, 0.3999, 0.5782], ["B", 0.0736, 0.1291, 0.5598], ["B", 0.9263, 0.354, 0.2544], ["B", 0.3049, 0.444, 0.491], ["O", 0.6869, 0.1415, 0.3576], ["O", 0.5952, 0.2939, 0.5611], ["B", 0.644, 0.8523, 0.4362], ["B", 0.7301, 0.3771, 0.5489], ["O", 0.7672, 0.0155, 0.9052], ["B", 0.2406, 0.1784, 0.7687], ["O", 0.8929, 0.9134, 0.8696], ["O", 0.7665, 0.4541, 0.507], ["O", 0.3288, 0.6817, 0.651], ["B", 0.1975, 0.0727, 0.6225], ["B", 0.3999, 0.4701, 0.2569], ["O", 0.8605, 0.8024, 0.3009], ["B", 0.48, 0.6681, 0.5291], ["B", 0.2969, 0.0851, 0.2255], ["O", 0.5486, 0.4256, 0.7001], ["O", 0.0755, 0.8943, 0.2606], ["O", 0.0089, 0.8871, 0.8061], ["O", 0.6626, 0.5809, 0.3133], ["O", 0.3195, 0.1003, 0.6028], ["O", 0.1135, 0.7558, 0.6071], ["B", 0.0334, 0.6569, 0.3598], ["O", 0.349, 0.5674, 0.5139], ["O", 0.4009, 0.4189, 0.4654], ["O", 0.7875, 0.245, 0.8197], ["O", 0.5409, 0.1162, 0.834], ["B", 0.8913, 0.8838, 0.8226], ["O", 0.1645, 0.8915, 0.5338], ["Al", 0.3906, 0.2446, 0.4599], ["B", 0.0598, 0.3168, 0.5213], ["O", 0.9335, 0.9855, 0.2279], ["O", 0.5489, 0.7124, 0.4342], ["B", 0.0172, 0.9024, 0.6769], ["B", 0.7048, 0.7358, 0.5597], ["B", 0.5255, 0.712, 0.8927], ["O", 0.3586, 0.2915, 0.7515], ["O", 0.1447, 0.1988, 0.7933], ["O", 0.9917, 0.8628, 0.7238], ["B", 0.3197, 0.7286, 0.8799], ["O", 0.6299, 0.943, 0.7647], ["B", 0.1803, 0.8116, 0.5668], ["O", 0.4951, 0.6022, 0.2483], ["B", 0.567, 0.5532, 0.6868], ["O", 0.0308, 0.3348, 0.2352], ["B", 0.8299, 0.8596, 0.4907], ["B", 0.4549, 0.3001, 0.7186], ["B", 0.5642, 0.9188, 0.2718], ["B", 0.0694, 0.9307, 0.7617], ["O", 0.4355, 0.3995, 0.2932], ["O", 0.9796, 0.6595, 0.4012], ["O", 0.6457, 0.2436, 0.9054], ["B", 0.2986, 0.9429, 0.8864], ["O", 0.6979, 0.5482, 0.4446], ["O", 0.8651, 0.116, 0.3938], ["B", 0.0823, 0.5009, 0.3155], ["O", 0.2601, 0.3821, 0.8476], ["B", 0.1421, 0.2953, 0.8222], ["B", 0.7246, 0.0633, 0.3858], ["O", 0.1829, 0.4712, 0.2988], ["O", 0.691, 0.7072, 0.6064], ["O", 0.5325, 0.7946, 0.7], ["B", 0.0551, 0.9868, 0.2314], ["O", 0.7512, 0.9077, 0.4682], ["B", 0.6941, 0.3173, 0.2557], ["B", 0.761, 0.7022, 0.3339], ["B", 0.5395, 0.1308, 0.8821], ["O", 0.2502, 0.8014, 0.879], ["B", 0.6764, 0.4284, 0.4711], ["O", 0.5061, 0.7981, 0.543], ["B", 0.3152, 0.5115, 0.8662], ["Al", 0.8465, 0.9593, 0.2811], ["B", 0.753, 0.9609, 0.7815], ["O", 0.2794, 0.7628, 0.5583], ["B", 0.5245, 0.1204, 0.7248], ["O", 0.575, 0.3928, 0.8726], ["B", 0.9706, 0.4276, 0.5684], ["O", 0.7738, 0.8531, 0.7955], ["O", 0.568, 0.3041, 0.4585], ["B", 0.1958, 0.0234, 0.5219], ["O", 0.7045, 0.6618, 0.6852], ["O", 0.3456, 0.0024, 0.2076], ["Al", 0.1941, 0.6496, 0.6141], ["O", 0.629, 0.1952, 0.7573], ["O", 0.4948, 0.9892, 0.7098], ["O", 0.0222, 0.303, 0.8279], ["O", 0.2584, 0.1798, 0.3293], ["O", 0.0728, 0.4806, 0.6013], ["Al", 0.4468, 0.1341, 0.5606], ["O", 0.4767, 0.9955, 0.5521], ["O", 0.9072, 0.8471, 0.646], ["B", 0.3487, 0.2428, 0.2951], ["O", 0.1061, 0.5852, 0.3529], ["O", 0.5508, 0.0291, 0.288], ["O", 0.2183, 0.9996, 0.8757], ["O", 0.4512, 0.5703, 0.8834], ["O", 0.1003, 0.1836, 0.3861], ["B", 0.5343, 0.4891, 0.3309], ["O", 0.1012, 0.0678, 0.5222], ["B", 0.8903, 0.2145, 0.8103], ["O", 0.375, 0.1812, 0.2589], ["O", 0.269, 0.3902, 0.2379], ["B", 0.6512, 0.1825, 0.8033], ["O", 0.1133, 0.1226, 0.6043], ["O", 0.3347, 0.1235, 0.5083], ["O", 0.666, 0.7684, 0.8994], ["O", 0.4285, 0.0294, 0.9065], ["B", 0.776, 0.9016, 0.8918], ["B", 0.4352, 0.6812, 0.6738], ["O", 0.9547, 0.4415, 0.2925], ["H", 0.4012, 0.8642, 0.2323], ["H", 0.4671, 0.6681, 0.2359], ["H", 0.6942, 0.4239, 0.2008], ["H", 0.29, 0.9464, 0.1812], ["H", 0.5749, 0.4807, 0.873], ["H", 0.8513, 0.1045, 0.8997], ["H", 0.8176, 0.5778, 0.9043], ["H", 0.135, 0.942, 0.8569]]}, "structure_after_r2scan": {"lattice_angstrom": [[10.97, 0.0, 0.0], [-5.485, 9.5, 0.0], [0.0, 0.0, 28.395]], "sites_fractional": [["W", 0.105, 0.6894, 0.059], ["S", 0.7729, 0.3573, 0.0044], ["S", 0.7724, 0.3572, 0.1145], ["W", 0.2724, 0.0248, 0.0587], ["S", 0.9389, 0.69, 0.0038], ["S", 0.9394, 0.6906, 0.1146], ["W", 0.1056, 0.1904, 0.0589], ["S", 0.7728, 0.8571, 0.0047], ["S", 0.7733, 0.8576, 0.1148], ["W", 0.2725, 0.5237, 0.0594], ["S", 0.9388, 0.1908, 0.0039], ["S", 0.9396, 0.1901, 0.1146], ["W", 0.4402, 0.8576, 0.0591], ["S", 0.1058, 0.5232, 0.0039], ["S", 0.106, 0.5238, 0.1147], ["W", 0.4391, 0.3574, 0.0594], ["S", 0.1054, 0.0237, 0.0034], ["S", 0.1052, 0.024, 0.1137], ["W", 0.606, 0.6905, 0.0597], ["S", 0.2729, 0.3575, 0.0039], ["S", 0.2718, 0.3566, 0.1146], ["W", 0.7726, 0.0242, 0.0593], ["S", 0.4398, 0.6903, 0.0043], ["S", 0.4391, 0.6907, 0.1147], ["W", 0.6055, 0.1903, 0.0593], ["S", 0.2726, 0.8569, 0.0038], ["S", 0.2719, 0.857, 0.1134], ["W", 0.7725, 0.5241, 0.0593], ["S", 0.4399, 0.1919, 0.0039], ["S", 0.4386, 0.1905, 0.1145], ["W", 0.9396, 0.857, 0.0592], ["S", 0.6057, 0.5242, 0.0043], ["S", 0.6058, 0.5237, 0.1149], ["W", 0.9396, 0.3571, 0.0595], ["S", 0.6062, 0.0244, 0.0039], ["S", 0.6063, 0.0239, 0.1146], ["Al", 0.5708, 0.5369, 0.4284], ["O", 0.6586, 0.353, 0.2265], ["O", 0.8253, 0.2756, 0.2327], ["O", 0.4459, 0.6022, 0.6774], ["B", 0.178, 0.3596, 0.2621], ["O", 0.8456, 0.1199, 0.8118], ["O", 0.6762, 0.2514, 0.2979], ["O", 0.1808, 0.0784, 0.7486], ["O", 0.2409, 0.6135, 0.8613], ["O", 0.0357, 0.3816, 0.5289], ["B", 0.7742, 0.735, 0.6453], ["B", 0.4477, 0.8452, 0.5455], ["B", 0.5477, 0.95, 0.7266], ["O", 0.1975, 0.3134, 0.4972], ["O", 0.833, 0.8157, 0.5383], ["B", 0.6466, 0.3976, 0.8946], ["O", 0.7621, 0.5209, 0.9081], ["O", 0.5231, 0.4484, 0.3743], ["O", 0.0515, 0.1965, 0.5625], ["B", 0.9936, 0.1024, 0.3685], ["O", 0.4885, 0.7991, 0.2476], ["O", 0.6012, 0.6179, 0.5298], ["O", 0.4334, 0.204, 0.6945], ["B", 0.2411, 0.152, 0.3802], ["O", 0.9408, 0.8153, 0.4663], ["B", 0.0297, 0.7833, 0.2981], ["O", 0.326, 0.1446, 0.4122], ["Al", 0.8892, 0.681, 0.4274], ["O", 0.7123, 0.8724, 0.2789], ["O", 0.9771, 0.0641, 0.3226], ["B", 0.6648, 0.1291, 0.3164], ["O", 0.4548, 0.8029, 0.8909], ["O", 0.2265, 0.0461, 0.2096], ["O", 0.06, 0.7029, 0.3252], ["O", 0.8051, 0.7083, 0.3787], ["O", 0.1594, 0.9384, 0.6621], ["O", 0.6492, 0.9249, 0.4049], ["O", 0.8591, 0.3697, 0.5818], ["B", 0.1101, 0.114, 0.5702], ["B", 0.9524, 0.3318, 0.2539], ["B", 0.3267, 0.4252, 0.49], ["O", 0.7108, 0.1315, 0.3606], ["O", 0.616, 0.2723, 0.5663], ["B", 0.6683, 0.8354, 0.4348], ["B", 0.7514, 0.3548, 0.5539], ["O", 0.7592, 0.0074, 0.9091], ["B", 0.2181, 0.2148, 0.7571], ["O", 0.8654, 0.8951, 0.8675], ["O", 0.7887, 0.4386, 0.5133], ["O", 0.3238, 0.7211, 0.6566], ["B", 0.223, 0.0312, 0.6258], ["B", 0.4212, 0.4369, 0.2617], ["O", 0.8981, 0.7777, 0.3018], ["B", 0.4972, 0.6507, 0.5253], ["B", 0.3468, 0.0585, 0.2293], ["O", 0.5375, 0.4508, 0.6908], ["O", 0.1206, 0.8712, 0.2655], ["O", 0.0026, 0.9285, 0.8022], ["O", 0.6971, 0.5553, 0.3124], ["O", 0.3351, 0.044, 0.6024], ["O", 0.1063, 0.7345, 0.5896], ["B", 0.0584, 0.6265, 0.3648], ["O", 0.3666, 0.5533, 0.509], ["O", 0.4219, 0.4028, 0.4633], ["O", 0.7843, 0.2995, 0.8026], ["O", 0.5511, 0.1322, 0.8299], ["B", 0.8771, 0.9034, 0.8196], ["O", 0.204, 0.8784, 0.5178], ["Al", 0.416, 0.231, 0.4612], ["B", 0.0936, 0.2985, 0.5289], ["O", 0.9879, 0.9698, 0.2308], ["O", 0.5775, 0.6949, 0.4315], ["B", 0.0224, 0.876, 0.6757], ["B", 0.7171, 0.7095, 0.5578], ["B", 0.5074, 0.7135, 0.8951], ["O", 0.3399, 0.3241, 0.7399], ["O", 0.123, 0.2412, 0.7796], ["O", 0.9886, 0.8613, 0.7229], ["B", 0.317, 0.751, 0.8765], ["O", 0.6548, 0.0173, 0.7594], ["B", 0.1955, 0.7938, 0.5541], ["O", 0.5093, 0.5714, 0.2546], ["B", 0.5581, 0.5836, 0.6852], ["O", 0.0542, 0.3037, 0.2378], ["B", 0.8508, 0.8419, 0.4902], ["B", 0.4364, 0.3262, 0.7085], ["B", 0.6051, 0.8964, 0.2727], ["B", 0.0574, 0.9565, 0.7573], ["O", 0.4682, 0.3689, 0.2952], ["O", 0.0068, 0.6345, 0.4061], ["O", 0.6532, 0.2757, 0.8981], ["B", 0.3059, 0.9716, 0.8836], ["O", 0.726, 0.5347, 0.4495], ["O", 0.889, 0.101, 0.3947], ["B", 0.1006, 0.4675, 0.3183], ["O", 0.2464, 0.405, 0.8394], ["B", 0.1287, 0.3349, 0.8119], ["B", 0.7489, 0.0501, 0.3868], ["O", 0.1996, 0.433, 0.3036], ["O", 0.6989, 0.6807, 0.6045], ["O", 0.5119, 0.8179, 0.7134], ["B", 0.1053, 0.963, 0.2342], ["O", 0.7727, 0.8912, 0.4678], ["B", 0.7178, 0.2925, 0.2524], ["B", 0.7951, 0.6764, 0.3338], ["B", 0.5481, 0.1559, 0.8773], ["O", 0.2545, 0.8301, 0.8753], ["B", 0.7014, 0.4153, 0.4765], ["O", 0.5263, 0.7814, 0.5391], ["B", 0.2982, 0.528, 0.8628], ["Al", 0.888, 0.9368, 0.2813], ["B", 0.7506, 0.0047, 0.7864], ["O", 0.3035, 0.7539, 0.5568], ["B", 0.5015, 0.1505, 0.7197], ["O", 0.5237, 0.3817, 0.8773], ["B", 0.9966, 0.4109, 0.5728], ["O", 0.7664, 0.8896, 0.7914], ["O", 0.593, 0.2914, 0.4633], ["B", 0.2179, 0.0084, 0.5215], ["O", 0.6964, 0.6927, 0.6854], ["O", 0.4145, 0.9942, 0.211], ["Al", 0.2023, 0.6552, 0.6125], ["O", 0.5884, 0.2341, 0.7546], ["O", 0.4845, 0.0206, 0.7089], ["O", 0.0175, 0.3565, 0.8184], ["O", 0.2784, 0.1637, 0.3326], ["O", 0.0981, 0.4786, 0.6054], ["Al", 0.4675, 0.1135, 0.5603], ["O", 0.5034, 0.983, 0.5436], ["O", 0.9163, 0.8231, 0.6433], ["B", 0.3759, 0.2136, 0.2999], ["O", 0.1195, 0.5442, 0.3575], ["O", 0.603, 0.0132, 0.2883], ["O", 0.2248, 0.029, 0.874], ["O", 0.4233, 0.5716, 0.8868], ["O", 0.1177, 0.1441, 0.3923], ["B", 0.5703, 0.4628, 0.3313], ["O", 0.1148, 0.0339, 0.5338], ["B", 0.88, 0.2593, 0.8102], ["O", 0.4022, 0.1404, 0.2682], ["O", 0.2893, 0.3501, 0.2445], ["B", 0.6416, 0.2172, 0.7956], ["O", 0.1606, 0.1113, 0.6134], ["O", 0.3538, 0.1241, 0.5124], ["O", 0.6456, 0.7586, 0.903], ["O", 0.4375, 0.0569, 0.9025], ["B", 0.7574, 0.8903, 0.8934], ["B", 0.4248, 0.7158, 0.6814], ["O", 0.98, 0.4202, 0.2918], ["H", 0.4303, 0.8397, 0.2398], ["H", 0.4814, 0.639, 0.2435], ["H", 0.7018, 0.3806, 0.1958], ["H", 0.3682, 0.9449, 0.1822], ["H", 0.5056, 0.4595, 0.8789], ["H", 0.8395, 0.0925, 0.8978], ["H", 0.7493, 0.6012, 0.905], ["H", 0.1365, 0.9664, 0.8587]]}, "definitions": "The barrier for holes is the channel's valence edge less the insulator's, and that for electrons is the insulator's conduction edge less the channel's. By our own rule, the glass's valence edge passes over one filled level for every 20 anions, which in oxides usually puts it 0.2 to 0.7 eV under the highest, and with nitrogen can put it further. Its conduction edge passes over up to as many empty levels that are spread over fewer than ten atoms.", "run_times": ["r²SCAN and HSE06 on the channel in our DFT code, 2 runs (3 to 12 atoms): 22 to 28 s each on 16 vCPUs (AMD EPYC, Intel Xeon).", "melt, quench and vibrations of the glass with PET-MAD, 6 runs (130 atoms): 1,109 to 1,446 s each on 4 vCPUs (Intel Xeon).", "r²SCAN relaxation of the glass in our DFT code, 6 runs (130 atoms): 233 to 2,054 s each on 16 vCPUs (AMD EPYC, Intel Xeon).", "levels of the glass in our DFT code, once with HSE06 and twice with dielectric-dependent PBE0, 6 runs (130 atoms): 219 to 491 s each on 16 vCPUs (AMD EPYC, Intel Xeon).", "melt and quench of the film with PET-MAD, 16 runs (157 atoms): 1,131 to 3,409 s each on 4 vCPUs (AMD EPYC, Intel Xeon).", "relaxation of the sheet on the film with PET-MAD and D3, 16 runs (193 atoms): 766 to 889 s each on 4 vCPUs (AMD EPYC).", "r²SCAN+rVV10 relaxation of the stack in our DFT code, 16 runs (193 atoms): 57 to 166 s each on 16 vCPUs (AMD EPYC, Intel Xeon)."]}